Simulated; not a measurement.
{"material": "amorphous SiO₂/largely crystalline HfO₂ with an oxide layer of 75% Ce and 25% Dy", "family": "dipole layers between amorphous silica and largely crystalline hafnia", "design": {"dopant": "Ce", "codopant": "Dy", "share": 25}, "added_cations_1e14_per_cm2": {"Ce": 5.44, "Dy": 1.81}, "method": "Learned potentials made this structure. NEP89 quenched the two films, and PET-MAD relaxed them, and then, with every mass set to 25 u, melted the middle of the stack at 5000 K, held it at 3200 K for 4.5 ps, cooled it to 1400 K in 9 ps and then to 100 K, and relaxed it. r²SCAN in our DFT code at 500 eV (PAW, Γ point, dipole correction) then relaxed it for up to 12 steps, towards 0.12 eV/Å. Atoms tagged 0 stayed where the potentials put them, and those tagged 2 moved as one body. The undoped stacks' and crystalline oxides' values were calculated beforehand in our DFT code, with the same PAW files. A threshold shift is the vacuum step of a blank, which is the same stack with a layer of HfO₂, less this stack's. The learned potential is poor for open 4f shells, so it melted Y in place of Dy, and only the DFT relaxation tells the two apart. There Dy is trivalent, with its 4f electrons held in the core, so their levels are left out of the gap.", "check_against_measurements": "This method missed its check: for six elements, differences between mean shifts were 0.32 V off, where 0.25 was allowed and predicting no change gives 0.44. That supports a large change's direction, and not its size. The other quantities are unchecked. No measured shift was compared for Ce. Measured with Dy alone, in other stacks: about −0.25 V from a 1 nm cap, of which an unknown share reached the interface (Van Elshocht et al., Journal of Vacuum Science and Technology B 27, 209, 2009).", "limits": "There is no silicon channel, gate metal or fixed charge, and the layer was put at the interface by hand. The potentials have no explicit long-range electrostatics. PET-MAD's energies favour large dipoles more than r²SCAN's do, so it probably exaggerates differences between layers. The slab's free faces can set its gap. The melt's height is fixed by an assumed volume for each oxide, which the added thickness mostly repeats.", "note": "This is one small glass. Its step scatters from glass to glass by 0.6 to 1.2 V, depending on the layer, so only the mean of many is a prediction. A state's shares are as our DFT code divides it among the atoms, and another division would give other shares.", "caution": "Some of these results are doubtful; see the notes after them.", "zero_of_the_shifts": "The blank only adds HfO₂ to HfO₂, which should shift nothing, yet its vacuum step lies 0.26 ± 0.05 V from that of the stack with no layer, for an unknown cause. So the zero of these shifts is unsure by about that much, and those from the blank were mostly more negative than the measured ones.", "threshold_shift_of_all_cells_V": {"mean": -0.391, "standard_error": 0.057, "cells": 126, "mean_from_the_stack_with_no_layer": -0.13}, "r2SCAN": {"vacuum_step_hafnia_less_silica_eV": -0.859, "slab_gap_eV": 1.344, "highest_filled_state_shares": {"O": 0.85, "Si": 0.0, "Hf": 0.02, "Dy": 0.0, "Ce": 0.12}, "lowest_empty_state_shares": {"O": 0.03, "Si": 0.0, "Hf": 0.0, "Dy": 0.0, "Ce": 0.96}, "threshold_shift_V": -0.109, "largest_force_left_eV_per_angstrom": 0.473, "dopants": {"Ce": {"effective_coordination_number": 5.0, "oxygen_bond_angstrom": 2.244, "share_of_its_oxygens_on_Si": 0.55, "share_of_its_oxygens_on_Hf": 0.58}, "Dy": {"effective_coordination_number": 4.86, "oxygen_bond_angstrom": 2.228, "share_of_its_oxygens_on_Si": 0.78, "share_of_its_oxygens_on_Hf": 0.22}}, "Si_O_Si_bridges": 39, "oxygens_on_one_Si": 19, "O_O_bonds": 0}, "structure_from_the_learned_potentials": {"cell_angstrom": [10.5, 10.5, 30.0], "elements": "O O O Si O O Si O O Si Si Si O O Si Si O Si O Si O Si Si Si O O Si O Si O O O Si Si O O Si O O Si O O Si O O O O O O O O O O Si O Si Si O O Si O O O O O O O O Si O O O O Hf Hf O O O O O O O O Hf Hf O O Hf O O O Hf O O O O Hf Hf O O O O Hf O Hf O O O Hf O Hf Hf O O O O O Hf Hf Hf O O O Hf Hf O O Hf O Hf O O O Hf O Hf O O O O Hf O Hf O O O Dy O O O O Ce Ce O Ce O O O Ce O Ce O O O O Ce Dy", "tags": "01101111001111000100001000001101110101111011110100001100111001111000101021211221222121121211111111222211122221221211122112212211122222112112221111111111111111111111111", "positions_angstrom": [[9.99, 1.163, 5.621], [4.629, 10.454, 9.578], [1.592, 9.996, 18.171], [6.334, 0.602, 7.411], [9.795, 8.085, 9.641], [0.156, 2.781, 10.5], [9.983, 4.186, 10.863], [1.376, 10.429, 12.513], [8.33, 4.993, 8.114], [7.31, 4.896, 9.378], [10.476, 1.536, 9.511], [4.353, 8.868, 10.033], [7.701, 9.168, 10.766], [9.129, 2.317, 16.771], [10.016, 8.405, 8.002], [2.273, 7.023, 7.231], [2.165, 5.665, 6.333], [9.853, 3.343, 13.806], [5.89, 4.426, 8.697], [10.462, 2.546, 6.41], [2.137, 4.033, 8.402], [7.879, 7.685, 6.188], [3.903, 3.718, 11.501], [8.198, 4.75, 6.497], [9.816, 9.944, 7.501], [5.176, 10.099, 6.859], [4.969, 8.501, 7.081], [7.59, 0.715, 6.393], [4.773, 1.093, 10.68], [7.346, 6.505, 9.866], [8.616, 7.689, 7.625], [4.379, 2.608, 10.347], [1.47, 8.705, 14.969], [8.399, 7.667, 10.491], [2.608, 6.528, 8.756], [8.344, 4.167, 10.476], [9.007, 10.452, 6.176], [2.561, 9.903, 15.184], [3.109, 4.921, 10.737], [7.597, 0.187, 10.229], [4.803, 1.059, 14.224], [3.49, 7.952, 6.637], [5.767, 10.496, 15.042], [8.399, 7.195, 12.05], [9.034, 0.901, 10.031], [3.23, 3.558, 15.129], [8.546, 9.016, 5.424], [1.577, 7.633, 13.739], [6.987, 0.029, 8.776], [0.841, 7.789, 7.28], [8.214, 6.169, 5.654], [1.482, 3.083, 6.05], [5.087, 8.261, 11.34], [4.549, 4.514, 15.287], [6.249, 7.796, 6.343], [5.566, 3.624, 7.298], [2.05, 5.195, 9.549], [10.158, 4.278, 12.478], [1.224, 0.538, 9.879], [2.477, 4.132, 6.818], [10.492, 2.224, 7.993], [6.418, 1.027, 11.151], [5.953, 3.779, 15.054], [2.735, 8.98, 10.391], [5.277, 4.075, 12.257], [5.664, 2.043, 7.611], [4.088, 3.887, 6.67], [4.992, 8.235, 8.67], [2.121, 10.336, 11.102], [6.736, 4.058, 6.25], [0.496, 5.276, 10.134], [9.41, 3.754, 6.067], [3.576, 0.396, 22.562], [1.678, 0.284, 20.033], [2.164, 5.652, 23.047], [6.429, 9.542, 13.889], [1.948, 9.005, 20.955], [8.784, 2.154, 24.526], [8.786, 9.15, 24.528], [2.029, 5.953, 21.024], [1.049, 0.403, 22.762], [6.3, 3.904, 22.762], [0.727, 9.154, 24.574], [2.844, 3.438, 17.353], [10.08, 0.402, 24.154], [4.51, 4.867, 16.907], [10.038, 4.484, 14.966], [2.165, 9.152, 23.047], [5.02, 9.707, 16.275], [8.785, 5.654, 24.529], [1.495, 4.852, 16.566], [8.07, 5.198, 19.134], [1.356, 7.278, 19.088], [5.352, 2.143, 21.118], [6.294, 4.017, 19.219], [9.033, 9.892, 17.61], [3.212, 7.424, 20.132], [3.342, 0.212, 17.205], [8.828, 7.397, 22.569], [3.535, 9.15, 24.52], [8.828, 0.398, 22.571], [0.726, 2.154, 24.575], [0.224, 7.026, 20.75], [9.594, 6.027, 17.867], [0.104, 3.26, 20.199], [6.301, 0.405, 22.761], [3.575, 3.9, 22.564], [1.047, 3.902, 22.759], [4.828, 7.402, 24.149], [3.412, 3.709, 19.235], [7.416, 9.154, 23.054], [2.163, 2.154, 23.046], [9.663, 8.504, 19.822], [5.974, 2.153, 24.575], [4.608, 1.956, 17.294], [7.389, 5.851, 20.972], [8.47, 2.538, 13.693], [4.828, 0.402, 24.147], [10.08, 3.902, 24.153], [9.953, 4.14, 17.006], [1.774, 2.134, 20.926], [1.05, 7.402, 22.761], [6.301, 7.404, 22.764], [4.769, 3.974, 20.519], [4.828, 3.902, 24.148], [5.975, 5.652, 24.576], [3.664, 0.442, 19.322], [8.653, 10.294, 19.502], [1.688, 7.564, 16.177], [7.415, 2.154, 23.054], [3.533, 2.151, 24.517], [3.535, 5.654, 24.518], [0.728, 5.652, 24.573], [10.08, 7.402, 24.153], [4.733, 6.092, 20.496], [6.285, 7.457, 20.424], [3.577, 7.398, 22.562], [6.85, 0.738, 19.144], [6.412, 7.095, 15.075], [8.825, 3.901, 22.571], [7.415, 5.653, 23.056], [5.974, 9.155, 24.575], [5.389, 0.31, 20.462], [6.859, 7.007, 18.59], [3.559, 0.6, 11.68], [2.18, 1.663, 16.578], [9.246, 0.645, 15.562], [2.818, 3.064, 12.524], [9.966, 5.27, 20.433], [10.195, 0.998, 19.955], [8.852, 3.318, 19.283], [1.779, 5.71, 14.672], [6.695, 2.69, 17.388], [7.803, 4.48, 17.159], [2.475, 1.43, 13.902], [10.492, 9.282, 15.362], [7.009, 0.929, 15.571], [4.736, 8.802, 20.569], [0.041, 8.155, 17.618], [0.383, 2.122, 14.21], [5.287, 7.173, 16.796], [4.04, 5.919, 14.596], [0.879, 3.377, 18.424], [7.243, 9.291, 20.87], [3.958, 7.697, 18.223], [6.432, 7.648, 12.957], [6.366, 2.534, 13.389]]}, "structure_after_r2SCAN": {"cell_angstrom": [10.5, 10.5, 30.0], "elements": "O O O Si O O Si O O Si Si Si O O Si Si O Si O Si O Si Si Si O O Si O Si O O O Si Si O O Si O O Si O O Si O O O O O O O O O O Si O Si Si O O Si O O O O O O O O Si O O O O Hf Hf O O O O O O O O Hf Hf O O Hf O O O Hf O O O O Hf Hf O O O O Hf O Hf O O O Hf O Hf Hf O O O O O Hf Hf Hf O O O Hf Hf O O Hf O Hf O O O Hf O Hf O O O O Hf O Hf O O O Dy O O O O Ce Ce O Ce O O O Ce O Ce O O O O Ce Dy", "tags": "01101111001111000100001000001101110101111011110100001100111001111000101021211221222121121211111111222211122221221211122112212211122222112112221111111111111111111111111", "positions_angstrom": [[9.99, 1.163, 5.621], [4.612, 10.476, 9.567], [1.816, 10.581, 17.782], [6.334, 0.602, 7.411], [9.806, 8.116, 9.633], [0.156, 2.845, 10.476], [9.995, 4.283, 10.72], [1.474, 10.294, 12.656], [8.33, 4.993, 8.114], [7.31, 4.896, 9.378], [10.452, 1.566, 9.535], [4.341, 8.892, 10.01], [7.704, 9.181, 10.748], [9.295, 2.826, 16.369], [10.016, 8.405, 8.002], [2.273, 7.023, 7.231], [2.165, 5.665, 6.333], [10.076, 3.742, 13.596], [5.89, 4.426, 8.697], [10.462, 2.546, 6.41], [2.137, 4.033, 8.402], [7.879, 7.685, 6.188], [4.032, 3.867, 11.305], [8.198, 4.75, 6.497], [9.816, 9.944, 7.501], [5.176, 10.099, 6.859], [4.969, 8.501, 7.081], [7.59, 0.715, 6.393], [4.754, 1.134, 10.645], [7.368, 6.51, 9.856], [8.616, 7.689, 7.625], [4.401, 2.643, 10.238], [1.607, 9.202, 14.235], [8.415, 7.68, 10.475], [2.608, 6.528, 8.756], [8.336, 4.163, 10.474], [9.007, 10.452, 6.176], [2.807, 10.223, 14.837], [3.093, 5.022, 10.662], [7.581, 0.206, 10.228], [4.997, 1.472, 13.854], [3.49, 7.952, 6.637], [5.958, 10.857, 14.593], [8.461, 7.22, 12.025], [9.004, 0.961, 10.05], [3.536, 4.231, 14.754], [8.546, 9.016, 5.424], [1.83, 7.908, 13.182], [6.987, 0.029, 8.776], [0.841, 7.789, 7.28], [8.214, 6.169, 5.654], [1.482, 3.083, 6.05], [5.072, 8.286, 11.296], [4.906, 5.098, 14.929], [6.249, 7.796, 6.343], [5.566, 3.624, 7.298], [2.015, 5.221, 9.492], [10.379, 4.613, 12.25], [1.148, 0.543, 10.014], [2.477, 4.132, 6.818], [10.492, 2.224, 7.993], [6.406, 1.092, 11.094], [6.254, 4.263, 14.691], [2.725, 9.006, 10.375], [5.454, 4.337, 11.875], [5.664, 2.043, 7.611], [4.088, 3.887, 6.67], [4.992, 8.235, 8.67], [2.112, 10.31, 11.159], [6.736, 4.058, 6.25], [0.425, 5.345, 9.882], [9.41, 3.754, 6.067], [3.878, 1.019, 22.112], [1.914, 0.898, 19.616], [2.466, 6.276, 22.597], [6.336, 9.73, 13.503], [2.199, 9.613, 20.508], [9.087, 2.777, 24.076], [9.089, 9.773, 24.078], [2.334, 6.593, 20.568], [1.351, 1.026, 22.312], [6.602, 4.528, 22.312], [1.029, 9.777, 24.124], [3.182, 3.921, 16.957], [10.382, 1.026, 23.704], [4.808, 5.444, 16.538], [10.291, 4.938, 14.677], [2.467, 9.776, 22.597], [5.308, 10.193, 15.929], [9.088, 6.278, 24.079], [1.761, 5.322, 16.234], [8.356, 5.825, 18.708], [1.635, 7.878, 18.618], [5.666, 2.766, 20.665], [6.623, 4.623, 18.814], [9.292, 10.464, 17.138], [3.488, 8.095, 19.652], [3.658, 0.571, 16.922], [9.13, 8.02, 22.119], [3.837, 9.774, 24.07], [9.13, 1.021, 22.121], [1.028, 2.777, 24.125], [0.527, 7.651, 20.293], [9.906, 6.582, 17.442], [0.423, 3.868, 19.819], [6.603, 1.028, 22.311], [3.877, 4.523, 22.114], [1.349, 4.526, 22.309], [5.13, 8.026, 23.699], [3.752, 4.268, 18.818], [7.718, 9.777, 22.604], [2.465, 2.777, 22.596], [9.922, 9.082, 19.338], [6.276, 2.776, 24.125], [4.934, 2.476, 16.905], [7.648, 6.45, 20.542], [8.695, 2.955, 13.448], [5.13, 1.025, 23.697], [10.382, 4.525, 23.703], [10.218, 4.599, 16.72], [2.064, 2.75, 20.499], [1.352, 8.025, 22.311], [6.603, 8.028, 22.314], [5.094, 4.607, 20.088], [5.13, 4.526, 23.698], [6.277, 6.276, 24.126], [3.925, 1.025, 18.945], [8.943, 10.863, 19.032], [1.776, 8.01, 15.535], [7.717, 2.777, 22.604], [3.835, 2.774, 24.067], [3.837, 6.277, 24.068], [1.03, 6.275, 24.123], [10.382, 8.025, 23.703], [5.003, 6.748, 19.895], [6.577, 8.083, 20.038], [3.879, 8.022, 22.112], [7.138, 1.333, 18.713], [6.933, 7.642, 15.044], [9.127, 4.524, 22.121], [7.718, 6.277, 22.606], [6.277, 9.778, 24.125], [5.698, 0.921, 20.05], [7.168, 7.648, 18.205], [3.498, 0.694, 11.626], [2.593, 2.091, 16.139], [9.443, 1.117, 15.131], [3.009, 3.243, 12.385], [10.265, 5.889, 20.007], [10.44, 1.603, 19.539], [9.235, 3.97, 18.766], [1.961, 6.131, 14.318], [6.974, 3.27, 16.992], [8.083, 5.068, 16.756], [2.674, 1.746, 13.807], [10.67, 9.756, 14.831], [7.253, 1.273, 14.954], [5.026, 9.425, 20.169], [0.318, 8.69, 17.102], [0.576, 2.508, 13.999], [5.587, 7.75, 16.515], [4.664, 6.52, 14.163], [1.226, 3.821, 18.043], [7.537, 9.917, 20.43], [4.129, 8.645, 17.75], [6.444, 7.706, 12.892], [6.606, 2.898, 13.091]]}, "notes_on_the_results": {"known_limit": "Where our DFT code holds a lanthanide's 4f shell in the core, it uses pslibrary's PAW files with an added f projector. That projector was set by agreement with VASP, so a repeat in VASP isn't wholly independent. "}, "run_times": ["melt and quench of 2 cells with the learned potential PET-MAD, 64 runs (167 atoms): 2,269 to 6,037 s each on 4 vCPUs (AMD EPYC, Intel Xeon).", "r²SCAN relaxation in our DFT code, 127 runs (167 atoms): 453 to 4,989 s each on 16 vCPUs (AMD EPYC, Intel Xeon).", "HSE06 single point in our DFT code, 4 runs (167 atoms): 740 to 1,771 s each on 16 vCPUs (Intel Xeon).", "r²SCAN relaxation in our DFT code, with no result as it passed its time limit: 21,604 s on 16 vCPUs (Intel Xeon)."]}